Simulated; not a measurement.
{"formula": "RbNaHgF6", "space_group": "P312", "property": "refractive index and optical absorption", "method": {"name": "r²SCAN by independent particles, moved to HSE06's gap, without excitons, local fields, phonons or spin–orbit coupling", "program": "dft", "known_error": "We have no test on magnets, and in our tests on 54 other crystals with direct gaps over 1.2 eV, it missed the refractive index measured below the gap by 3% on average."}, "notes": ["In a magnet one shift for all transitions is crude, and those within an ion's own shell, which colour many such crystals, are missing. If p, d or f levels of Hg form a band edge, spin–orbit coupling mixes them, which can brighten a weak or forbidden transition, though not one that parity forbids.", "Spin–orbit coupling, which is left out, narrows the band gap by an estimated 0.07 eV, and may move the onsets by as much.", "The onsets share the error of HSE06's gap. We have no test on such magnets, and in our tests on 44 magnetic insulators of 3d metals HSE06 missed the measured gap by 0.7 eV on average.", "Coordinates of k are in the reciprocal axes of the conventional cell.", "The remaining notes are on the crystal's structure and ground state.", "The gap of a halide in r²SCAN is typically 25 to 35% too narrow, by our tests.", "r²SCAN can choose the wrong magnetic order, or give one to a crystal that really has none."], "caution": "The crystal's structure or ground state is in some doubt; see the notes after the results.", "values": {"refractive_index_at_long_wavelengths": 1.63, "electronic_permittivity": 2.66, "refractive_index_at_589_nm": 1.72, "refractive_index_at_589_nm_by_polarisation": {"across c": 1.74, "along c": 1.69}, "birefringence_at_long_wavelengths": 0.036, "birefringence_at_589_nm": 0.048, "abbe_number": 8.6, "onset_of_direct_absorption_at_1_per_μm_eV": 3.46, "onset_above_band_gap_eV": 0.88, "onset_of_direct_absorption_at_10_per_μm_eV": 3.56, "direct_absorption_at_589_nm_per_μm": 0, "efficiency_of_an_ideal_solar_cell_0.5_μm_thick_by_direct_absorption_percent": 1.0}, "structure": {"cell": {"a": 5.834, "c": 5.926}, "sites": [["Rb", "1a", 0, 0, 0], ["Na", "1d", "1/3", "2/3", 0.5], ["Hg", "1f", "2/3", "1/3", 0.5], ["F", "6l", 0.3816, 0.0279, 0.6955]], "relaxed_in": "r²SCAN", "starting_structure": "a calculated one from the Alexandria database"}, "ground_state": {"method": "r²SCAN", "program": "dft", "energy_above_hull_meV_per_atom": 25, "magnetic_order": "ferromagnetic", "kind_of_order_is_decided_in_this_method": false}, "notes_on_the_results": {"notes": ["Every transition is moved up by 1.36 eV, which makes the least direct gap 3.43 eV, as in HSE06. The band gap in HSE06 is 2.58 eV, and without a phonon or the flip of a spin nothing is absorbed between the two.", "The transition across r²SCAN's least direct gap, at a point near k = (0.66, −0.33, 0.05), is weak: its Kane energy 2|p|²/m is 0.03 eV, as a mean over polarisations (0.00 across c and 0.08 along c). The first transition at that point whose mean Kane energy is 1 eV or more lies 1.43 eV higher.", "The polarisations' onsets lie close together: their spread, from where one reaches 1 per μm to where all do, is 0.05 eV.", "Up to 10 eV, the mean ε₂, smoothed by 0.1 eV, has peaks of 5.5 at 3.9 eV, 10 at 4.9 eV and 1.2 at 9.6 eV.", "Sunlight (AM1.5G) offers 5.2 mA/cm² above the band gap of 2.58 eV, of which a film 500 nm thick on a mirror, with no reflection at its front, absorbs 0.5 by direct transitions. With only the radiative loss of a perfect absorber with that gap, a film's efficiency would be 1.0%.", "The remaining notes are on the crystal's structure and ground state.", "The magnetic order is undecided, since the lowest states are too close to rank with confidence.", "The gap depends on the order: in r²SCAN and on the same k-points, another state, with opposed spins and no net moment, has a gap that is 0.06 eV wider."]}, "run_times": {"this_property": ["HSE06 single point with band energies (9 atoms, 4×4×4 k-mesh, bands at 4 k-points, spin-polarised): 82 s on 16 vCPUs (Intel Xeon).", "r²SCAN single point with independent-particle optics (9 atoms, 392 k-points, 76 bands, k·p interpolation between the k-points, spin-polarised): 1.8 min on 4 vCPUs (Intel Xeon).", "r²SCAN single point with independent-particle optics (9 atoms, 392 k-points, 1 k-point for the optics, 15 empty bands, spin-polarised): 1.9 min on 4 vCPUs (Intel Xeon).", "Together these used 37 vCPU-minutes."]}}